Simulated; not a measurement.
{"formula": "Ta2Ga2Al", "space_group": "C2/c", "property": "orbital make-up of the electronic states", "method": {"name": "r²SCAN, with Löwdin's projections of the states", "program": "our DFT code", "known_error": "In our tests on 61 crystals, our DFT code and VASP agreed within 0.05 eV on a centre and 1 point on a share nine times in ten, but another choice of orbitals often changes a share by 10 to 60% of itself, and typically moves a centre by 0.1 eV, or by 0.3 for an early metal's d and 0.7 for a metal's p."}, "notes": ["Our DFT code projects the states on free atoms' orbitals, made orthogonal by Löwdin's method, and our own script averages over energy, so counts and shares are approximate.", "A shell's centre is the mean energy of the middle 80% of its filled states, over all its element's atoms, and its marks are the means around their 10% and 90% points. Its count includes its share of the bonds, so a formally empty shell has one too.", "Energies are from the Fermi level, and states are counted down to −17 eV. A shell may have gaps between its marks, so its centre is a mean and needn't be a level. Weight in a distant band can pull a mark far out, and the centre too.", "Densities of states are of both spins, and are converged to about 5%, except beside narrow peaks and in dips. Those at the Fermi level are averaged over about 0.1 eV, so beside a steep edge they take in its tail.", "The rest of the states lies in shells that aren't named, such as most elements' outer s, or in no orbital, as between the atoms. Most metals' empty p shells aren't projected on, so their neighbours' counts and shares take in part of that weight.", "These states are calculated without spin–orbit coupling, which would split Ta 5d."], "values": {"filled_shells": {"Ta 5d": {"electrons_per_atom": 4.2, "centre_eV": -2.68, "lower_mark_eV": -6.3, "upper_mark_eV": -0.7}, "Ga 4s": {"electrons_per_atom": 0.9, "centre_eV": -8.02, "lower_mark_eV": -11.0, "upper_mark_eV": -3.8}, "Ga 4p": {"electrons_per_atom": 2.3, "centre_eV": -4.32, "lower_mark_eV": -8.8, "upper_mark_eV": -1.7}, "Al 3p": {"electrons_per_atom": 2.1, "centre_eV": -4.74, "lower_mark_eV": -9.6, "upper_mark_eV": -2.0}}, "states_at_the_fermi_level_per_eV_per_atom": 0.41, "mean_states_per_eV_per_atom_in_ranges_from_the_fermi_level": {"−1.5 to 0 eV": 0.31, "−0.3 to 0 eV": 0.39, "0 to 0.3 eV": 0.49, "0 to 1.5 eV": 0.51}, "shares_at_the_fermi_level_percent": {"Ta 5d": 76, "Ga 4p": 11, "Al 3p": 7, "Ga 4s": 1, "the rest": 5}, "states_at_the_fermi_level_per_eV_per_atom_of_its_element": {"Ta 5d": 0.77, "Ga 4s": 0.015, "Ga 4p": 0.11, "Al 3p": 0.14}}, "structure": {"cell": {"a": 9.077, "b": 5.181, "c": 6.999, "beta": 106.61}, "sites": [["Ta", "8f", 0.1639, 0.1372, 0.1389], ["Ga", "8f", 0.1248, 0.363, 0.4825], ["Al", "4e", 0, 0.7442, 0.25]], "relaxed_in": "r²SCAN", "starting_structure": "a calculated one from the Alexandria database"}, "ground_state": {"method": "r²SCAN", "program": "our DFT code", "energy_above_hull_meV_per_atom": 80, "magnetic_order": "none"}, "notes_on_the_results": {"notes": ["Within 1.5 eV of the Fermi level the density of states, per eV and atom and averaged over about 0.1 eV, is highest (0.67) at the upper end of that range. Within 1.5 eV of the Fermi level it is lowest (0.15) at −0.60 eV."]}, "run_times": {"this_property": ["Our DFT code, r²SCAN single point with density of states (10 atoms, 384 k-points, 2,250-point k-mesh for the density of states): 38 s on 16 vCPUs (AMD EPYC)."]}}